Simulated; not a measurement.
{"film": "amorphous Y₂Si₂O₇", "guest": "Re", "method": "Plane-wave PAW DFT in our DFT code, at Γ, in fixed periodic cells with one added atom of the guest. Many starts were proposed by a learned potential, and r²SCAN found every structure here, with a cutoff of 330 eV, coarse grids and a held total spin. Energies are single points at those structures, with a free spin and the program's search for lower electronic states, in r²SCAN, r²SCAN+rVV10 and PBEsol at 570 eV, and in HSE06 and DD-PBE0 at 510 eV. (The cutoffs are smooth, and the program's warnings quote their upper ends, 10% higher.) Another method may prefer another site, spin or path than r²SCAN's. DD-PBE0 is PBE0 with 1/ε∞ of exact exchange, here 0.32. A full shell with a wide gap was tested for a magnetic state only in r²SCAN. There is no spin–orbit coupling, and no thermal or zero-point term. A cell's highest filled and lowest empty Kohn–Sham levels are given where they lie at the guest, shifted for its images, which can put them outside the gap.", "cells": "The film is modelled by 5 periodic cells, with no surface, which were chosen from 8 for a low energy and a wide gap. They were quenched from the melt, with springs to keep hot anions from pairing: 5 by the learned potential NEP89, under 1 GPa, at a median of about 9 K/ps. The learned potential PET-MAD-S 1.6 then annealed each briefly and kept whichever of 210 or more local disturbances lowered it, and r²SCAN+rVV10 relaxed it to zero stress. This record uses 2 of them.", "check_against_measurements": "We found no measured energy of solution or charge level to check these against. Ten ions' bonds in silica, two silicate glasses and As₂Se₃ were a mean of 3.7% from those in X-ray absorption, and mostly too long, which missed our mark of 3%. The measured ions have compensating charges nearby, which these lack, and six are in a glass of another composition.", "known_errors": "Cells scatter by a median 0.14 eV, and in 10 trials another seed's first search moved the stablest energy by a mean of 0.15 eV (each about 6% of a typical one), and at worst by 0.65 eV. In cells four times as large, 9 energies at charge +1 moved by a mean of 0.02 eV (about 1%), 16 at +2 by 0.10 eV (2%), and 10 at higher charges by 0.25 eV (5%), and at worst by 0.53 eV. About a tenth of charged sites have a potential that is centred away from the guest, and can be further off. VASP's r²SCAN, at the same structures, differed from 21 energies of solution by a mean of 0.04 eV (1.5%). A search twice as hard found a site over 0.1 eV lower for 16 of 81 charges, and ended that much higher for 3. Real films have rarer and deeper sites, and other defects, than a few small cells do, and their density may differ.", "film_alone": {"atoms_in_a_cell": {"O": 70, "Si": 20, "Y": 20}, "density_g_per_cm3": 4.04, "r²SCAN_permittivity_at_Γ_as_a_median_of_three_cells": {"static": 10.99, "optical": 3.09}, "gap_at_Γ_eV": {"r²SCAN": 4.9, "r²SCAN+rVV10": 4.79, "PBEsol": 4.26, "HSE06": 6.02, "DD-PBE0": 7.46}}, "definitions": "An energy of solution is that of moving one atom from its own crystal (hcp Re, relaxed in each semilocal method on a dense mesh), or from the vacuum, to the lowest site found in a cell. Any electrons go to or from the middle of that method's gap. A real contact sets another Fermi level, and each eV higher adds the charge × 1 eV, so a negative energy needn't mean that the metal dissolves. A charge is the whole cell's, and needn't be the guest's oxidation state. Its images are corrected by Kumagai and Oba's scheme. Charges from 0 to +5 were tried. A learned potential relaxed over 100 starts in a cell, in its voids and its bonds, and at each charge r²SCAN relaxed the lowest few and some others. In cell 1 r²SCAN also started from low sites found there for Pd, Mo and Sb. In cell 2 r²SCAN also started from low sites found there for In, Nb and Hf. The guest replaces no atom, so a slow reaction with the film could end lower. A charge has values only if r²SCAN leaves no loose electron, hole or spin in the film in at least half of the cells, though the film's own bonds may take up or give a pair of electrons. A level under 0 or over the gap lies in a band. Two of the film's atoms count as bonded up to 0.33 Å over their covalent radii's sum, unless both are Si, Ge, B or P and they share two or more N, O or C neighbours. A bond is listed as broken or made only if their distance also changes by over 0.5 Å, and a metal's contacts with metals, Si or Ge aren't listed.", "stablest_charge_at_mid-gap": {"r²SCAN": "+3", "r²SCAN+rVV10": "+3", "PBEsol": "+3", "HSE06": "+3", "DD-PBE0": "+4"}, "its_mean_energy_of_solution_eV": {"from_its_crystal": {"r²SCAN": 2.73, "r²SCAN+rVV10": 2.52, "PBEsol": 3.34}, "from_the_free_atom": {"r²SCAN": -4.77, "r²SCAN+rVV10": -5.44, "PBEsol": -5.45, "HSE06": -4.95, "DD-PBE0": -5.3}}, "references'_moments_μB": {"the_free_atom": 5.0}, "mean_charge_levels_over_the_valence_edge_eV": {"r²SCAN": {"+5/+4": 0.76, "+4/+3": 2.17, "+3/+2": 3.0, "+2/+1": 3.17, "+1/0": 3.38}, "r²SCAN+rVV10": {"+5/+4": 0.75, "+4/+3": 2.16, "+3/+2": 2.99, "+2/+1": 3.16, "+1/0": 3.38}, "PBEsol": {"+5/+4": 0.9, "+4/+3": 1.98, "+3/+1": 2.67, "+1/0": 2.93}, "HSE06": {"+5/+4": 1.46, "+4/+3": 2.94, "+3/+2": 3.88, "+2/+1": 4.1, "+1/0": 4.19}, "DD-PBE0": {"+5/+4": 2.16, "+4/+3": 3.75, "+3/+2": 4.74, "+2/0": 5.04}}, "methods_agree_on": {"the_stablest_charge": false, "the_sign_from_its_crystal": true, "the_sign_from_the_free_atom": true}, "by_charge": {"0": {"mean_from_its_crystal_eV": {"r²SCAN": 4.94, "r²SCAN+rVV10": 4.87, "PBEsol": 5.21}, "mean_from_the_free_atom_eV": {"r²SCAN": -2.56, "r²SCAN+rVV10": -3.09, "PBEsol": -3.57, "HSE06": -1.8, "DD-PBE0": -1.65}, "r²SCAN_lowest_sites": {"cell 1": {"from_its_crystal_eV": 4.96, "film's_bonds_changed": {"broken": {"Y–O": 4, "Si–O": 1}, "made": {"Y–O": 3}}, "neighbours_Å": "O 1.92, O 2.08, Si 2.35, O 2.52, Y 3.14", "guest's_Bader_charge_e": 0.44, "cell's_moment_μB": 3.0, "guest's_Hirshfeld_moment_μB": 2.27, "highest_filled_level": {"over_the_film's_valence_edge_eV": 2.33, "share_on_the_guest": 0.6}, "lowest_empty_level": {"over_the_film's_valence_edge_eV": 3.91, "share_on_the_guest": 0.55}, "atoms_within_3.6_Å_of_the_guest_xyz": "O 1.76 -0.75 -0.16; O -2.05 0.17 -0.34; Si 0.99 1.82 1.10; O 0.01 0.20 -2.51; O 0.09 -1.71 2.55; Y -0.75 0.29 3.04; Si -2.99 0.53 0.94; O -0.08 3.05 1.27; Si 0.94 1.48 -2.92; Y 2.21 -1.19 -2.34; O 2.36 2.45 0.48; O 1.32 1.58 2.77; O -2.69 -0.46 2.16; Y -2.40 0.74 -2.53"}, "cell 2": {"from_its_crystal_eV": 4.93, "film's_bonds_changed": {"broken": {"Y–O": 7, "Si–O": 2}, "made": {"Y–O": 8}}, "neighbours_Å": "O 2.05, O 2.05, O 2.13, Si 2.23, O 2.27, O 2.31", "guest's_Bader_charge_e": 0.89, "cell's_moment_μB": 1.0, "guest's_Hirshfeld_moment_μB": 0.85, "highest_filled_level": {"over_the_film's_valence_edge_eV": 2.12, "share_on_the_guest": 0.5}, "lowest_empty_level": {"over_the_film's_valence_edge_eV": 3.9, "share_on_the_guest": 0.64}, "atoms_within_3.6_Å_of_the_guest_xyz": "O -1.03 -0.82 1.58; O -0.55 -1.61 -1.15; O 0.50 0.93 -1.85; Si 2.02 -0.45 0.83; O -0.25 2.25 0.09; O -2.22 0.58 -0.27; Si -1.91 2.15 -0.23; Si 0.83 2.46 -1.26; Si 0.66 -2.74 -1.33; Y -2.75 -1.64 0.18; Y 0.22 -2.58 2.16; O 1.99 -2.00 -1.90; O 2.82 0.56 1.86; O 2.36 2.52 -0.82; O 2.68 -1.87 1.41; O 0.88 -3.48 0.09"}}}, "+1": {"mean_from_its_crystal_eV": {"r²SCAN": 4.01, "r²SCAN+rVV10": 3.89, "PBEsol": 4.42}, "mean_from_the_free_atom_eV": {"r²SCAN": -3.49, "r²SCAN+rVV10": -4.07, "PBEsol": -4.37, "HSE06": -2.99, "DD-PBE0": -2.96}, "r²SCAN_lowest_sites": {"cell 1": {"from_its_crystal_eV": 3.91, "charge_correction_in_that_eV": 0.06, "film's_bonds_changed": {"broken": {"Y–O": 10, "Si–O": 1}, "made": {"Y–O": 6, "Si–O": 1}}, "neighbours_Å": "O 2.01, O 2.01, O 2.17, O 2.19", "guest's_Bader_charge_e": 0.81, "cell's_moment_μB": 2.0, "guest's_Hirshfeld_moment_μB": 1.47, "highest_filled_level": {"over_the_film's_valence_edge_eV": 3.2, "share_on_the_guest": 0.67}, "atoms_within_3.6_Å_of_the_guest_xyz": "O 1.67 0.53 -0.97; O -0.98 -1.00 1.44; O 0.70 -1.91 -0.74; O -0.29 2.15 -0.26; Y 0.70 -0.05 2.82; O -0.38 0.63 -2.83; Y 2.74 -1.20 0.17; O 2.69 0.41 1.75; Y -2.70 0.46 1.75; Si -1.79 2.70 -0.57; Y -1.70 -2.84 0.38; O -0.96 1.41 2.88; O -2.98 1.75 -0.05; Y 1.86 2.67 -1.20; Si 0.33 -2.87 -2.01; Y 1.96 -0.33 -2.99"}, "cell 2": {"from_its_crystal_eV": 4.11, "charge_correction_in_that_eV": -0.05, "film's_bonds_changed": {"broken": {"Y–O": 30, "Si–O": 1}, "made": {"Y–O": 24, "Si–O": 2}}, "neighbours_Å": "O 2.00, O 2.12, O 2.13, O 2.18, Y 2.80", "guest's_Bader_charge_e": 0.97, "cell's_moment_μB": 2.0, "guest's_Hirshfeld_moment_μB": 1.76, "highest_filled_level": {"over_the_film's_valence_edge_eV": 3.26, "share_on_the_guest": 0.6}, "atoms_within_3.6_Å_of_the_guest_xyz": "O 0.25 1.98 -0.06; O 1.87 -0.29 -0.94; O -1.40 0.40 1.55; O -0.66 -1.97 -0.66; Y -0.89 -0.52 -2.60; O 1.18 -1.42 2.18; Y -2.87 0.91 -0.11; O -1.85 1.55 -1.95; Si 0.65 2.80 1.25; O 0.62 1.81 2.60; Si -0.96 0.91 3.04; Si 3.32 0.23 -0.33; Si -2.14 -2.55 -0.39; O 3.28 0.31 1.27; O -3.22 -1.48 0.27"}}}, "+2": {"mean_from_its_crystal_eV": {"r²SCAN": 3.29, "r²SCAN+rVV10": 3.12, "PBEsol": 3.9}, "mean_from_the_free_atom_eV": {"r²SCAN": -4.22, "r²SCAN+rVV10": -4.84, "PBEsol": -4.89, "HSE06": -4.08, "DD-PBE0": -4.27}, "r²SCAN_lowest_sites": {"cell 1": {"from_its_crystal_eV": 3.01, "charge_correction_in_that_eV": 0.43, "film's_bonds_changed": {"broken": {"Y–O": 10, "Si–O": 1}, "made": {"Y–O": 6, "Si–O": 1}}, "neighbours_Å": "O 1.99, O 2.02, O 2.05, O 2.09, O 2.76", "guest's_Bader_charge_e": 1.26, "cell's_moment_μB": 3.0, "guest's_Hirshfeld_moment_μB": 2.27, "highest_filled_level": {"over_the_film's_valence_edge_eV": 2.28, "share_on_the_guest": 0.58}, "lowest_empty_level": {"over_the_film's_valence_edge_eV": 3.66, "share_on_the_guest": 0.62}, "atoms_within_3.6_Å_of_the_guest_xyz": "O 1.72 0.52 -0.86; O -0.99 -0.92 1.50; O 0.64 -1.85 -0.60; O -0.31 2.06 -0.12; O -0.35 0.62 -2.67; Y 2.82 -1.20 0.30; Y 0.70 -0.08 3.02; Si -1.79 2.67 -0.41; O 2.62 0.41 1.88; O -0.91 1.41 2.93; Y -1.72 -2.86 0.55; Y -2.75 0.48 1.94; O -2.97 1.71 0.10; Si 0.32 -2.86 -1.87; Y 1.90 2.69 -1.09; Y 2.02 -0.33 -2.89"}, "cell 2": {"from_its_crystal_eV": 3.57, "charge_correction_in_that_eV": 0.62, "film's_bonds_changed": {"broken": {"Y–O": 21, "Si–O": 1}, "made": {"Y–O": 21, "Si–O": 2}}, "neighbours_Å": "O 2.00, O 2.00, O 2.01, O 2.10", "guest's_Bader_charge_e": 1.38, "cell's_moment_μB": 3.0, "guest's_Hirshfeld_moment_μB": 2.43, "highest_filled_level": {"over_the_film's_valence_edge_eV": 1.62, "share_on_the_guest": 0.62}, "lowest_empty_level": {"over_the_film's_valence_edge_eV": 3.87, "share_on_the_guest": 0.65}, "atoms_within_3.6_Å_of_the_guest_xyz": "O 2.00 0.03 0.05; O 0.05 -2.00 -0.07; O -1.97 -0.04 -0.37; O -0.20 2.03 -0.49; Y -0.49 -1.60 -2.30; O 0.01 -0.93 2.92; O -0.85 2.09 2.12; Si -0.71 2.96 0.80; Si 2.94 1.33 -0.28; O 0.80 0.17 -3.30; Si -3.42 0.15 0.31; Y -2.14 1.88 -1.94; Si 0.79 -3.42 0.19; O -2.15 -2.22 1.79"}}}, "+3": {"mean_from_its_crystal_eV": {"r²SCAN": 2.73, "r²SCAN+rVV10": 2.52, "PBEsol": 3.34}, "mean_from_the_free_atom_eV": {"r²SCAN": -4.77, "r²SCAN+rVV10": -5.44, "PBEsol": -5.45, "HSE06": -4.95, "DD-PBE0": -5.29}, "r²SCAN_lowest_sites": {"cell 1": {"from_its_crystal_eV": 2.81, "charge_correction_in_that_eV": 1.17, "film's_bonds_changed": {"broken": {"Y–O": 10, "Si–O": 1}, "made": {"Y–O": 6, "Si–O": 1}}, "neighbours_Å": "O 1.92, O 1.96, O 2.11, O 2.11, O 2.19", "guest's_Bader_charge_e": 1.7, "cell's_moment_μB": 2.0, "guest's_Hirshfeld_moment_μB": 1.54, "highest_filled_level": {"over_the_film's_valence_edge_eV": 2.0, "share_on_the_guest": 0.67}, "lowest_empty_level": {"over_the_film's_valence_edge_eV": 3.25, "share_on_the_guest": 0.58}, "atoms_within_3.6_Å_of_the_guest_xyz": "O -0.65 -0.74 1.64; O 1.84 0.38 -0.55; O 0.82 -1.93 -0.25; O -0.18 2.10 0.16; O -0.27 0.64 -2.08; Si -1.68 2.70 -0.07; O -2.80 1.65 0.43; Y -1.49 -2.89 0.80; Si 0.52 -2.93 -1.53; Y 3.01 -1.33 0.63; O 2.54 0.27 2.17; Y 2.04 2.61 -0.72; Y 2.33 -0.45 -2.57; Si -1.05 1.88 -2.78; Y -2.63 0.51 2.32; O 0.67 -2.02 -2.87"}, "cell 2": {"from_its_crystal_eV": 2.65, "charge_correction_in_that_eV": 0.66, "film's_bonds_changed": {"broken": {"Y–O": 29, "Si–O": 1}, "made": {"Y–O": 23, "Si–O": 2}}, "neighbours_Å": "O 1.98, O 2.03, O 2.05, O 2.10, O 2.44", "guest's_Bader_charge_e": 1.85, "cell's_moment_μB": 4.0, "guest's_Hirshfeld_moment_μB": 3.1, "highest_filled_level": {"over_the_film's_valence_edge_eV": 1.32, "share_on_the_guest": 0.61}, "lowest_empty_level": {"over_the_film's_valence_edge_eV": 3.37, "share_on_the_guest": 0.68}, "atoms_within_3.6_Å_of_the_guest_xyz": "O -0.16 1.91 -0.51; O 1.55 -0.35 -1.27; O -1.70 0.34 1.11; O 0.66 -1.33 1.49; O -1.37 -1.54 -1.29; O 0.23 1.74 2.16; Si 0.27 2.75 0.82; Si -1.39 0.85 2.65; O 2.98 0.23 0.86; Si 3.06 0.15 -0.75; O -2.10 1.24 -2.32; Si 0.79 -1.09 3.11; Y -3.33 0.77 -0.54"}}}, "+4": {"mean_from_its_crystal_eV": {"r²SCAN": 3.01, "r²SCAN+rVV10": 2.76, "PBEsol": 3.49}, "mean_from_the_free_atom_eV": {"r²SCAN": -4.49, "r²SCAN+rVV10": -5.2, "PBEsol": -5.3, "HSE06": -4.89, "DD-PBE0": -5.3}, "r²SCAN_lowest_sites": {"cell 1": {"from_its_crystal_eV": 3.23, "charge_correction_in_that_eV": 2.17, "film's_bonds_changed": {"broken": {"Y–O": 10, "Si–O": 1}, "made": {"Y–O": 5, "Si–O": 1}}, "neighbours_Å": "O 1.90, O 1.91, O 2.04, O 2.05, O 2.09", "guest's_Bader_charge_e": 2.15, "cell's_moment_μB": 3.0, "guest's_Hirshfeld_moment_μB": 2.24, "highest_filled_level": {"over_the_film's_valence_edge_eV": 0.5, "share_on_the_guest": 0.55}, "lowest_empty_level": {"over_the_film's_valence_edge_eV": 2.16, "share_on_the_guest": 0.69}, "atoms_within_3.6_Å_of_the_guest_xyz": "O 1.80 0.40 -0.44; O -0.66 -0.73 1.63; O -0.20 2.01 0.25; O 0.75 -1.89 -0.26; O -0.34 0.56 -1.99; Si -1.71 2.64 0.03; O -2.81 1.58 0.52; O 2.46 0.25 2.22; Si 0.46 -2.97 -1.49; Y 3.03 -1.39 0.74; Y 2.30 -0.51 -2.49; Y 2.08 2.65 -0.66; Si -1.10 1.84 -2.70; Y -1.57 -3.02 0.93; O 0.61 -2.07 -2.83"}, "cell 2": {"from_its_crystal_eV": 2.8, "charge_correction_in_that_eV": 1.37, "film's_bonds_changed": {"broken": {"Y–O": 24, "Si–O": 1}, "made": {"Y–O": 20, "Si–O": 2}}, "neighbours_Å": "O 1.98, O 2.04, O 2.05, O 2.06, O 2.11, O 2.13", "guest's_Bader_charge_e": 2.28, "cell's_moment_μB": 3.0, "guest's_Hirshfeld_moment_μB": 2.27, "highest_filled_level": {"over_the_film's_valence_edge_eV": 0.56, "share_on_the_guest": 0.54}, "lowest_empty_level": {"over_the_film's_valence_edge_eV": 2.4, "share_on_the_guest": 0.68}, "atoms_within_3.6_Å_of_the_guest_xyz": "O -0.08 1.82 -0.79; O -1.75 0.30 1.00; O 1.62 -0.35 -1.21; O 0.73 -1.35 1.38; O 0.39 1.35 1.57; O -1.08 -1.39 -1.20; Si 0.44 2.68 0.50; Si -1.35 0.79 2.53; Si 3.16 0.19 -0.80; O 3.18 0.23 0.80; Si 0.90 -1.09 3.00; O -2.05 1.24 -2.39; O -0.30 -0.08 3.49; Si -2.41 -2.36 -0.94; Y -3.40 0.94 -0.64"}}}, "+5": {"mean_from_its_crystal_eV": {"r²SCAN": 4.7, "r²SCAN+rVV10": 4.41, "PBEsol": 4.72}, "mean_from_the_free_atom_eV": {"r²SCAN": -2.8, "r²SCAN+rVV10": -3.55, "PBEsol": -4.07, "HSE06": -3.34, "DD-PBE0": -3.73}, "r²SCAN_lowest_sites": {"cell 1": {"from_its_crystal_eV": 4.86, "charge_correction_in_that_eV": 3.37, "film's_bonds_changed": {"broken": {"Y–O": 10, "Si–O": 1}, "made": {"Y–O": 5, "Si–O": 1}}, "neighbours_Å": "O 1.75, O 1.82, O 1.97, O 2.03, O 2.07", "guest's_Bader_charge_e": 2.46, "cell's_moment_μB": 0.0, "guest's_Hirshfeld_moment_μB": 0.01, "highest_filled_level": {"over_the_film's_valence_edge_eV": -0.05, "share_on_the_guest": 0.61}, "lowest_empty_level": {"over_the_film's_valence_edge_eV": 1.3, "share_on_the_guest": 0.58}, "atoms_within_3.6_Å_of_the_guest_xyz": "O -0.67 -0.66 1.47; O 1.75 0.39 -0.29; O -0.63 0.45 -1.81; O -0.22 2.00 0.23; O 0.88 -1.83 -0.40; Si -1.76 2.59 0.11; O -2.82 1.48 0.59; O 2.44 0.16 2.30; Y 2.27 -0.69 -2.39; Si 0.39 -3.01 -1.47; Si -1.27 1.80 -2.59; Y 2.06 2.65 -0.55; Y 3.06 -1.49 0.83"}, "cell 2": {"from_its_crystal_eV": 4.55, "charge_correction_in_that_eV": 2.51, "film's_bonds_changed": {"broken": {"Y–O": 24, "Si–O": 1}, "made": {"Y–O": 19, "Si–O": 2}}, "neighbours_Å": "O 1.86, O 1.94, O 1.97, O 2.02, O 2.06, O 2.14", "guest's_Bader_charge_e": 2.59, "cell's_moment_μB": 2.0, "guest's_Hirshfeld_moment_μB": 1.49, "highest_filled_level": {"over_the_film's_valence_edge_eV": -0.48, "share_on_the_guest": 0.52}, "lowest_empty_level": {"over_the_film's_valence_edge_eV": 0.78, "share_on_the_guest": 0.53}, "atoms_within_3.6_Å_of_the_guest_xyz": "O 0.16 1.68 -0.79; O 0.77 -1.19 1.32; O -1.70 0.33 0.95; O -1.03 -1.30 -1.15; O 1.65 -0.38 -1.17; O 0.39 1.40 1.57; Si 0.51 2.71 0.50; Si -1.30 0.86 2.51; Si 3.19 0.23 -0.80; Si 0.95 -1.00 3.00; O 3.20 0.28 0.80; O -1.97 1.30 -2.34; Si -2.40 -2.30 -0.95; O -0.26 -0.01 3.48"}}}}, "doubts": ["The cells are too small for a higher charge, which may be stabler.", "Some of these results are doubtful; see the notes after them."], "notes_on_the_results": {"doubts": ["At charge +2 in cell 2, the film ends 0.58 eV lower in r²SCAN once the guest is taken out again, and that gain isn't counted."]}, "run_times": ["the guest's starting places, by geometry alone, 2 runs: 8 s each on 4 vCPUs (AMD EPYC 9755).", "relaxations with a learned potential, and not DFT, 24 runs (111 atoms): 4 to 29 s each on one shared H100.", "relaxations at each charge, in r²SCAN at the searches' cutoff, in our DFT code, 2 runs (111 atoms): 357 to 366 s each on one H100.", "relaxations at each charge, in r²SCAN at the searches' cutoff, in our DFT code, 14 runs (111 atoms): 441 to 3,466 s each on 4 vCPUs (AMD EPYC 9755).", "single points in r²SCAN, then r²SCAN+rVV10, then PBEsol, with the search for lower states, in our DFT code, 14 runs (110 to 111 atoms): 135 to 696 s each on 8 vCPUs (AMD EPYC 9755, Intel Xeon).", "single points in HSE06, then DD-PBE0, with the search for lower states, in our DFT code, 2 runs (110 atoms): 15 to 20 s each on one H200.", "relaxations of the film with the guest taken out, in r²SCAN at the searches' cutoff, in our DFT code, 7 runs (110 atoms): 243 to 1,344 s each on 4 vCPUs (AMD EPYC 9755).", "single points in r²SCAN, with the search for lower states, in our DFT code, 7 runs (110 atoms): 91 to 570 s each on 8 vCPUs (AMD EPYC 9755).", "single points in HSE06, then DD-PBE0, with the search for lower states, in our DFT code, 12 runs (111 atoms): 28 to 61 s each on one H100.", "the free atom in r²SCAN, in our DFT code (1 atoms): 25 s on 8 vCPUs (AMD EPYC).", "the free atom in r²SCAN+rVV10, in our DFT code (1 atoms): 38 s on 8 vCPUs (AMD EPYC).", "the free atom in PBEsol, in our DFT code (1 atoms): 18 s on 8 vCPUs (AMD EPYC).", "the free atom in HSE06, in our DFT code (1 atoms): 29 s on 8 vCPUs (AMD EPYC).", "the free atom in DD-PBE0, in our DFT code (1 atoms): 68 s on 8 vCPUs (AMD EPYC 9755).", "the guest's own crystal, relaxed in r²SCAN, in our DFT code (2 atoms): 18 s on 8 vCPUs (AMD EPYC).", "the guest's own crystal, relaxed in r²SCAN+rVV10, in our DFT code (2 atoms): 19 s on 8 vCPUs (AMD EPYC).", "the guest's own crystal, relaxed in PBEsol, in our DFT code (2 atoms): 13 s on 8 vCPUs (AMD EPYC)."]}